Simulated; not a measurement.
{"material": "amorphous SiO₂/largely crystalline HfO₂ with an oxide layer of 50% Ca and 50% Po", "family": "dipole layers between amorphous silica and largely crystalline hafnia", "design": {"dopant": "Ca", "codopant": "Po", "share": 50}, "added_cations_1e14_per_cm2": {"Ca": 3.63, "Po": 3.63}, "method": "Learned potentials made this structure. NEP89 quenched the two films, and PET-MAD relaxed them, and then, with every mass set to 25 u, melted the middle of the stack at 5000 K, held it at 3200 K for 4.5 ps, cooled it to 1400 K in 9 ps and then to 100 K, and relaxed it. r²SCAN at 500 eV (PAW, Γ point, dipole correction) then relaxed it for up to 12 steps, towards 0.12 eV/Å. Atoms tagged 0 stayed where the potentials put them, and those tagged 2 moved as one body. The undoped stacks' and crystalline oxides' values were calculated beforehand in the DFT code, with the same PAW files. A threshold shift is the vacuum step of a blank, which is the same stack with a layer of HfO₂, less this stack's.", "check_against_measurements": "This method missed its check: for six elements, differences between mean shifts were 0.32 V off, where 0.25 was allowed and predicting no change gives 0.44. That supports a large change's direction, and not its size. The other quantities are unchecked. No measured shift was compared for Ca. No measured shift was compared for Po.", "limits": "There is no silicon channel, gate metal or fixed charge, and the layer was put at the interface by hand. The potentials have no explicit long-range electrostatics. PET-MAD's energies favour large dipoles more than r²SCAN's do, so it probably exaggerates differences between layers. The slab's free faces can set its gap. The melt's height is fixed by an assumed volume for each oxide, which the added thickness mostly repeats.", "note": "This is one small glass. Its step scatters from glass to glass by 0.6 to 1.2 V, depending on the layer, so only the mean of many is a prediction. A state's shares are as the DFT code divides it among the atoms, and another division would give other shares.", "zero_of_the_shifts": "The blank only adds HfO₂ to HfO₂, which should shift nothing, yet its vacuum step lies 0.26 ± 0.05 V from that of the stack with no layer, for an unknown cause. So the zero of these shifts is unsure by about that much, and those from the blank were mostly more negative than the measured ones.", "threshold_shift_of_all_cells_V": {"mean": -0.968, "standard_error": 0.074, "cells": 127, "mean_from_the_stack_with_no_layer": -0.707}, "r2SCAN": {"vacuum_step_hafnia_less_silica_eV": -0.135, "slab_gap_eV": 3.217, "highest_filled_state_shares": {"O": 0.84, "Si": 0.0, "Hf": 0.02, "Po": 0.13, "Ca": 0.01}, "lowest_empty_state_shares": {"O": 0.48, "Si": 0.0, "Hf": 0.08, "Po": 0.42, "Ca": 0.01}, "threshold_shift_V": -1.525, "largest_force_left_eV_per_angstrom": 0.111, "dopants": {"Ca": {"effective_coordination_number": 4.59, "oxygen_bond_angstrom": 2.279, "share_of_its_oxygens_on_Si": 0.25, "share_of_its_oxygens_on_Hf": 0.81}, "Po": {"effective_coordination_number": 3.64, "oxygen_bond_angstrom": 2.09, "share_of_its_oxygens_on_Si": 0.07, "share_of_its_oxygens_on_Hf": 0.79}}, "Si_O_Si_bridges": 44, "oxygens_on_one_Si": 7, "O_O_bonds": 0}, "structure_from_the_learned_potentials": {"cell_angstrom": [10.5, 10.5, 29.0], "elements": "O O O O O O Si O O O O Si O Si O O O O O O Si Si O O O Si O O Si Si O O Si O O O Si Si O O O Si O Si O Si O O O O O Si Si Si O O Si Si O Si O Si O Si O O O Si O O O Si O Hf Hf O O Hf O Hf Hf O O Hf O O Hf O O O O O Hf Hf Hf O O O O O O Hf O Hf O O O Hf O Hf O Hf Hf Hf O O Hf O O O O O O Hf O O O O O O O O Hf O O O Hf Hf O O Hf Hf O O Po Po Ca O O O O O O O O Po Ca O O O Ca Po O Ca", "tags": "01110010100100101010101110010100001011001011010001100111001001001101110112221122112222222111111122212222122211122111112121111222112112212122211111111111111111111111", "positions_angstrom": [[5.513, 0.102, 5.465], [9.533, 0.655, 9.637], [3.241, 5.704, 12.227], [6.62, 7.165, 10.13], [1.048, 9.253, 6.228], [4.401, 6.578, 8.353], [4.308, 2.905, 9.297], [0.268, 1.223, 5.424], [6.958, 3.519, 13.626], [9.171, 1.807, 7.41], [7.974, 6.078, 5.295], [7.072, 4.023, 12.105], [6.774, 4.021, 6.274], [9.333, 6.546, 8.037], [7.925, 0.782, 11.794], [2.059, 8.61, 8.542], [2.104, 0.614, 13.188], [5.366, 3.629, 8.355], [9.209, 6.644, 9.648], [2.837, 3.448, 8.915], [5.291, 7.606, 9.292], [8.251, 4.642, 6.074], [0.467, 6.112, 12.326], [8.511, 9.005, 10.586], [5.844, 5.11, 11.96], [6.03, 10.327, 8.479], [4.247, 4.987, 6.311], [6.299, 0.292, 9.979], [10.263, 1.562, 8.562], [2.553, 8.347, 10.065], [8.074, 7.434, 7.482], [4.642, 2.486, 6.056], [9.298, 1.867, 5.79], [9.106, 3.44, 5.352], [1.782, 3.742, 16.556], [2.879, 0.58, 5.964], [6.395, 1.341, 11.29], [4.561, 5.142, 12.997], [4.71, 0.629, 7.938], [7.489, 8.835, 5.369], [1.666, 1.63, 10.742], [4.408, 0.924, 6.348], [1.894, 6.918, 10.401], [1.442, 0.359, 11.776], [7.22, 0.104, 7.425], [1.807, 5.76, 11.518], [5.75, 8.758, 8.242], [9.016, 5.047, 7.463], [2.831, 7.26, 6.408], [2.194, 9.556, 11.077], [6.806, 8.356, 15.818], [1.318, 0.357, 6.344], [1.547, 7.996, 7.134], [1.581, 3.053, 9.98], [4.829, 6.302, 14.142], [4.588, 2.064, 10.544], [7.268, 7.373, 6.049], [4.265, 6.544, 6.731], [5.583, 1.073, 12.669], [5.257, 3.793, 6.743], [1.049, 0.831, 7.881], [9.452, 5.746, 12.707], [5.643, 7.14, 6.089], [7.098, 10.354, 5.813], [6.889, 2.889, 10.982], [4.178, 8.23, 10.3], [0.276, 7.023, 7.417], [9.052, 10.472, 11.014], [8.476, 6.974, 12.182], [0.239, 3.005, 9.103], [8.124, 0.929, 5.152], [8.167, 7.445, 10.636], [8.691, 1.328, 18.125], [0.442, 1.872, 23.418], [0.443, 7.126, 23.416], [5.695, 3.025, 23.839], [2.297, 10.261, 20.206], [5.507, 2.232, 14.62], [9.196, 8.276, 23.841], [9.194, 9.712, 22.312], [0.514, 0.34, 19.543], [7.35, 4.186, 18.327], [2.188, 8.274, 23.842], [7.442, 7.128, 23.421], [7.442, 0.622, 21.831], [3.942, 0.622, 21.829], [2.193, 4.461, 22.319], [5.693, 8.276, 23.848], [9.193, 5.834, 23.79], [5.608, 4.647, 20.2], [8.784, 6.326, 16.567], [8.973, 4.377, 20.233], [5.534, 8.245, 17.525], [0.179, 5.345, 16.235], [7.377, 0.257, 19.584], [2.161, 4.797, 20.181], [7.446, 3.348, 22.025], [3.943, 5.874, 21.834], [0.446, 5.865, 21.836], [2.435, 7.324, 19.667], [0.444, 3.339, 22.027], [3.942, 7.124, 23.42], [5.69, 0.584, 23.786], [2.192, 9.709, 22.311], [3.764, 7.459, 16.682], [0.443, 8.589, 22.018], [2.195, 5.832, 23.791], [5.694, 4.465, 22.315], [0.443, 8.861, 18.846], [4.112, 0.436, 19.552], [10.381, 10.445, 11.933], [5.692, 9.713, 22.317], [9.196, 4.463, 22.318], [9.239, 3.338, 18.409], [1.324, 0.466, 17.591], [0.472, 2.367, 19.219], [5.424, 3.411, 18.327], [5.687, 9.858, 20.282], [2.191, 3.021, 23.847], [5.988, 1.683, 19.195], [3.943, 3.347, 22.03], [4.278, 3.748, 13.761], [3.806, 4.837, 18.21], [3.963, 6.125, 19.784], [5.953, 6.086, 16.8], [9.192, 0.582, 23.785], [3.944, 8.596, 22.032], [0.442, 0.615, 21.833], [0.251, 4.813, 18.384], [7.177, 9.414, 18.152], [7.442, 5.875, 21.837], [9.2, 10.114, 20.211], [7.468, 5.703, 19.736], [9.193, 3.024, 23.844], [5.691, 5.834, 23.789], [4.246, 9.711, 18.01], [7.443, 1.878, 23.414], [0.605, 6.475, 19.604], [7.442, 8.596, 22.03], [2.191, 0.579, 23.783], [3.942, 1.874, 23.415], [2.017, 3.542, 18.54], [10.359, 9.067, 16.068], [5.722, 7.085, 19.214], [8.809, 0.327, 16.116], [7.205, 6.433, 15.281], [1.987, 1.545, 15.468], [9.499, 3.649, 16.47], [10.198, 1.298, 15.099], [7.386, 1.433, 15.153], [1.773, 6.062, 15.143], [5.363, 3.142, 16.406], [9.526, 5.344, 14.267], [4.145, 0.888, 15.026], [9.062, 6.923, 19.588], [3.633, 5.588, 15.885], [9.025, 8.161, 17.761], [3.558, 2.272, 18.823], [0.752, 6.882, 17.501], [1.515, 4.278, 10.976], [4.066, 10.114, 13.287], [1.595, 8.871, 17.135], [8.664, 4.488, 11.979], [8.98, 3.016, 14.358]]}, "structure_after_r2SCAN": {"cell_angstrom": [10.5, 10.5, 29.0], "elements": "O O O O O O Si O O O O Si O Si O O O O O O Si Si O O O Si O O Si Si O O Si O O O Si Si O O O Si O Si O Si O O O O O Si Si Si O O Si Si O Si O Si O Si O O O Si O O O Si O Hf Hf O O Hf O Hf Hf O O Hf O O Hf O O O O O Hf Hf Hf O O O O O O Hf O Hf O O O Hf O Hf O Hf Hf Hf O O Hf O O O O O O Hf O O O O O O O O Hf O O O Hf Hf O O Hf Hf O O Po Po Ca O O O O O O O O Po Ca O O O Ca Po O Ca", "tags": "01110010100100101010101110010100001011001011010001100111001001001101110112221122112222222111111122212222122211122111112121111222112112212122211111111111111111111111", "positions_angstrom": [[5.513, 0.102, 5.465], [9.509, 0.675, 9.636], [3.175, 5.755, 12.238], [6.606, 7.156, 10.122], [1.048, 9.253, 6.228], [4.401, 6.578, 8.353], [4.307, 2.921, 9.31], [0.268, 1.223, 5.424], [6.864, 3.55, 13.576], [9.171, 1.807, 7.41], [7.974, 6.078, 5.295], [6.987, 4.012, 12.045], [6.774, 4.021, 6.274], [9.333, 6.546, 8.037], [7.907, 0.743, 11.812], [2.059, 8.61, 8.542], [2.07, 0.557, 13.187], [5.366, 3.629, 8.355], [9.197, 6.64, 9.644], [2.837, 3.448, 8.915], [5.281, 7.611, 9.292], [8.251, 4.642, 6.074], [0.385, 6.103, 12.239], [8.496, 9.003, 10.538], [5.722, 5.052, 11.856], [6.03, 10.327, 8.479], [4.247, 4.987, 6.311], [6.286, 0.265, 9.984], [10.263, 1.562, 8.562], [2.54, 8.323, 10.06], [8.074, 7.434, 7.482], [4.642, 2.486, 6.056], [9.298, 1.867, 5.79], [9.106, 3.44, 5.352], [1.715, 3.668, 16.495], [2.879, 0.58, 5.964], [6.377, 1.291, 11.303], [4.486, 5.107, 12.959], [4.71, 0.629, 7.938], [7.489, 8.835, 5.369], [1.643, 1.603, 10.739], [4.408, 0.924, 6.348], [1.875, 6.889, 10.359], [1.425, 0.325, 11.767], [7.22, 0.104, 7.425], [1.758, 5.751, 11.498], [5.75, 8.758, 8.242], [9.016, 5.047, 7.463], [2.831, 7.26, 6.408], [2.169, 9.525, 11.066], [6.614, 8.35, 15.67], [1.318, 0.357, 6.344], [1.547, 7.996, 7.134], [1.588, 3.031, 9.985], [4.814, 6.206, 14.13], [4.547, 2.042, 10.534], [7.268, 7.373, 6.049], [4.265, 6.544, 6.731], [5.54, 1.019, 12.659], [5.257, 3.793, 6.743], [1.049, 0.831, 7.881], [9.379, 5.725, 12.651], [5.643, 7.14, 6.089], [7.098, 10.354, 5.813], [6.862, 2.83, 10.962], [4.163, 8.223, 10.296], [0.276, 7.023, 7.417], [9.035, 10.459, 11.001], [8.422, 6.992, 12.173], [0.251, 3.003, 9.097], [8.124, 0.929, 5.152], [8.15, 7.446, 10.622], [8.612, 1.24, 18.022], [0.334, 1.804, 23.35], [0.335, 7.059, 23.348], [5.587, 2.957, 23.772], [2.203, 10.193, 20.142], [5.409, 2.231, 14.594], [9.088, 8.209, 23.773], [9.085, 9.644, 22.245], [0.416, 0.278, 19.5], [7.251, 4.106, 18.259], [2.08, 8.207, 23.775], [7.334, 7.06, 23.354], [7.334, 0.555, 21.764], [3.834, 0.555, 21.762], [2.085, 4.393, 22.252], [5.585, 8.208, 23.781], [9.085, 5.766, 23.722], [5.493, 4.572, 20.113], [8.726, 6.366, 16.435], [8.865, 4.288, 20.161], [5.438, 8.198, 17.47], [0.087, 5.326, 16.177], [7.264, 0.178, 19.512], [2.056, 4.731, 20.109], [7.338, 3.281, 21.957], [3.835, 5.806, 21.767], [0.338, 5.798, 21.769], [2.333, 7.258, 19.598], [0.336, 3.272, 21.96], [3.834, 7.057, 23.353], [5.582, 0.517, 23.719], [2.084, 9.642, 22.243], [3.682, 7.373, 16.645], [0.334, 8.522, 21.95], [2.087, 5.765, 23.723], [5.586, 4.398, 22.248], [0.358, 8.8, 18.829], [4.003, 0.374, 19.485], [10.365, 10.408, 11.91], [5.584, 9.645, 22.249], [9.088, 4.395, 22.251], [9.144, 3.264, 18.328], [1.299, 0.406, 17.564], [0.372, 2.296, 19.144], [5.319, 3.357, 18.278], [5.578, 9.797, 20.204], [2.083, 2.954, 23.78], [5.899, 1.599, 19.06], [3.835, 3.28, 21.962], [4.157, 3.696, 13.664], [3.686, 4.798, 18.119], [3.852, 6.066, 19.727], [5.936, 6.054, 16.783], [9.084, 0.514, 23.717], [3.836, 8.528, 21.964], [0.334, 0.548, 21.765], [0.152, 4.734, 18.32], [7.099, 9.334, 18.067], [7.334, 5.807, 21.769], [9.089, 10.06, 20.134], [7.366, 5.616, 19.674], [9.085, 2.956, 23.777], [5.583, 5.766, 23.721], [4.144, 9.662, 17.932], [7.335, 1.811, 23.346], [0.512, 6.382, 19.562], [7.334, 8.529, 21.962], [2.083, 0.512, 23.716], [3.834, 1.807, 23.348], [1.911, 3.468, 18.478], [10.265, 9.084, 16.091], [5.595, 7.029, 19.163], [8.668, 0.268, 16.028], [7.095, 6.437, 15.227], [1.866, 1.492, 15.451], [9.402, 3.629, 16.405], [10.075, 1.247, 15.064], [7.261, 1.487, 15.159], [1.712, 5.972, 15.099], [5.203, 3.202, 16.334], [9.479, 5.271, 14.185], [4.072, 0.878, 15.02], [8.962, 6.821, 19.52], [3.552, 5.491, 15.862], [8.97, 8.116, 17.755], [3.471, 2.231, 18.79], [0.675, 6.823, 17.459], [1.527, 4.24, 11.002], [4.038, 10.05, 13.338], [1.511, 8.816, 17.12], [8.556, 4.518, 11.878], [8.874, 2.971, 14.328]]}, "run_times": ["melt and quench of 2 cells with the learned potential PET-MAD, 64 runs (164 atoms): 1,978 to 8,835 s each on 4 vCPUs (AMD EPYC, Intel Xeon).", "r²SCAN relaxation, 127 runs (164 atoms): 495 to 2,556 s each on 16 vCPUs (AMD EPYC, Intel Xeon).", "HSE06 single point, 4 runs (164 atoms): 1,406 to 2,789 s each on 16 vCPUs (Intel Xeon)."]}